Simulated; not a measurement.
{"property": "adsorption energy", "adsorbate": "Pd(acac)2", "adsorbate_name": "bis(acetylacetonato)palladium", "adsorbate_formula": "C10H14O4Pd", "surface": "α-cristobalite SiO₂(101) with 4.9 single silanols per nm²", "series": ["Adsorption of compounds of Pd on α-cristobalite SiO₂(101) with 4.9 single silanols per nm², changing the ligands", "Adsorption of the compounds M(acac)2 on α-cristobalite SiO₂(101) with 4.9 single silanols per nm², changing the central atom M", "Adsorption of Pd(acac)2 on the metals, nitrides and oxides that meet in selective deposition, changing the surface"], "definition": "The energy of the slab with one adsorbate, less those of the relaxed clean slab and the free adsorbate, so that a negative one means binding. It has no zero-point, thermal or spin–orbit term.", "method": "Plane-wave PAW DFT, with a dipole correction and Gaussian smearing of 0.01 eV, extrapolated to none. r²SCAN+rVV10 relaxed the slabs at a cutoff of 570 eV with the Γ point. rev-vdW-DF2, RPBE-D3, HSE06-D3 and ωB97M-V are self-consistent single points on those structures, at 510 eV (570 for ωB97M-V). D3 is the dftd3 library's, with zero damping for RPBE and Becke–Johnson damping for HSE06. The free adsorbate is in a box, at Γ, relaxed from a conformer that the learned potential OrbMol chose. The DFT code's cutoffs are the middle of a smooth edge, and its single points have its search for lower electronic states. The slab's runs have no spin, and that with the adsorbate was tested for a magnetic state.", "slab": "The slab was cut from the bulk crystal, with two sheets of tetrahedra. Its lowest layers are held at the bulk's places, and their cut bonds are capped with H. Its top was annealed with the learned potential PET-MAD-S 1.6, and r²SCAN+rVV10 then chose among several forms. Its cell has 64 O, 32 Si and 16 H, and one adsorbate on one side, which is 0.61 per nm².", "search": "The learned potential PET-MAD with D3 and another learned potential proposed poses from 240 starts and 58 further moves. DFT took a few steps in 10 trials, and went on to relax 4. The search was for the whole molecule, and didn't look for its reactions, whose products may lie much lower. Starts were put in contact, so a barrier may lie between the gas and a structure here.", "known_errors": "Against 14 measured energies of small molecules on hydroxylated silica, r²SCAN+rVV10 failed our check. It missed them by 0.51 eV on average (95% of their mean), mostly binding too strongly, and changes between like cases by 0.30 eV (326%). The other methods' errors in the energies were 83% in rev-vdW-DF2, 78% in RPBE-D3, 101% in HSE06-D3 and 93% in ωB97M-V. All but one of those cases set a powder against the best site of a small patch of glass, which has deep hollows and strained Si. They leave out additions across a Si–O bond, by a rule made after the first results. On quartz, the one crystal, r²SCAN+rVV10's error was 5%. None of those adsorbates had Pd. In 76 adsorptions of molecules on silicon and, less often, its oxide and nitride, mostly weak ones, the mean differences from our values corrected to CCSD(T) were 8% (0.05 eV) for r²SCAN+rVV10, 10% for rev-vdW-DF2, 12% for ωB97M-V, 15% for RPBE-D3 and 17% for HSE06-D3. In 70 random cases, two searches that were at least as thorough as this one differed by over 0.05 eV in five (by up to 1.2 eV, or about 50%), and in a sixth only one of them found a minimum with the molecule whole. So a lower structure is missed in a few per cent or more. In 25 cases, 1.3 to 2 times the area moved the energy by 0.02 eV on average (1%), and 0.19 at most. In 27 cases on nine crystalline faces, a slab half as thick again moved it by 0.01 eV on average (1%) and 0.08 at most, but on rutile TiO₂(110) the thickness moved it by up to 0.3 eV (12%).", "adsorption_energy_eV": {"r²SCAN+rVV10": -1.55, "rev-vdW-DF2": -1.37, "RPBE-D3": -1.38, "HSE06-D3": -1.67, "ωB97M-V": -1.57}, "agreement": "The 5 functionals agree on the sign. They span 0.30 eV, or 19% of r²SCAN+rVV10's value.", "log10_of_the_desorption_rate_per_s": {"about": "Only an estimate, which takes the binding energy for the barrier. Its prefactor of 1e16 per second is assumed, and could be off by two or three powers of ten. Each 0.1 eV of error in the energy is about another, and r²SCAN+rVV10 mostly binds too strongly, so the true rate is probably higher, and may lie outside the range. A reaction may come first.", "150 °C": {"r²SCAN+rVV10": -2, "range_over_the_functionals": [-4, 0]}, "300 °C": {"r²SCAN+rVV10": 2, "range_over_the_functionals": [1, 4]}}, "in_r²SCAN+rVV10": {"geometry": {"about": "A bond here is a distance within 0.4 Å of the sum of two covalent radii, or 0.3 Å with H.", "binding": "No atom of it is within bonding distance of the surface. It accepts 2 hydrogen bonds.", "hydrogen_bonds_ang": [{"surface O–H···O": 1.75}, {"surface O–H···O": 1.77}], "height_of_its_lowest_C_over_the_outermost_O_ang": 1.53, "its_most_changed_bonds_free_and_adsorbed_ang": {"C–O": [[1.271, 1.287], [1.271, 1.282], [1.272, 1.274], [1.272, 1.27]], "Pd–O": [[1.982, 1.994], [1.982, 1.974], [1.982, 1.987], [1.982, 1.984]]}, "largest_move_in_the_slab_but_for_H_ang": {"O": 0.4}, "shortest_distance_to_its_periodic_images_ang": 3.79}, "parts_of_the_energy_eV": {"straining_the_slab": 0.4, "straining_the_adsorbate": 0.1, "between_its_periodic_images_without_the_slab": -0.01, "joining_the_two_in_those_shapes": -2.04}, "rVV10's_term_within_the_whole_eV": -0.66, "bader_charges_e": {"net_on_the_adsorbate's_atoms": 0.1, "at_its_closest_bonds_before_and_after": {"surface H (which had bonds to 1 O)": [0.62, 0.65], "adsorbate O (which had bonds to 1 C and 1 Pd)": [-1.12, -1.15]}}, "dipole_of_the_free_adsorbate_debye": 0.01, "shift_of_the_vacuum_level_on_adsorption_eV": -0.69, "other_relaxed_structures": [{"binding": "No atom of it is within bonding distance of the surface. It accepts 2 hydrogen bonds.", "energy_from_the_same_zero_eV": -1.49}], "structure": {"about": "In Å, from the slab's nearest atom, with z along the outward normal.", "cell_ang": [[12.857, 0.0, 0.0], [-2.052, 12.692, 0.0], [0.0, 0.0, 32.0]], "adsorbate": ["Pd -2.63 -0.43 1.32", "C 1.09 -2.51 1.16", "C -0.38 -2.27 1.28", "O -0.73 -1.03 1.21", "C -1.25 -3.34 1.49", "C -2.64 -3.31 1.50", "C -3.41 -4.58 1.68", "O -3.37 -2.27 1.33", "H 1.33 -3.57 1.16", "H 1.46 -2.06 0.24", "H 1.61 -2.02 1.99", "H -0.79 -4.32 1.57", "H -2.81 -5.34 2.17", "H -3.70 -4.98 0.70", "H -4.32 -4.38 2.25", "C -1.88 3.65 2.19", "C -2.62 2.39 1.85", "O -1.88 1.40 1.53", "C -4.03 2.40 1.86", "C -4.88 1.32 1.58", "C -6.36 1.56 1.49", "O -4.52 0.13 1.36", "H -1.07 3.41 2.88", "H -1.43 4.05 1.29", "H -2.54 4.39 2.64", "H -4.50 3.33 2.14", "H -6.90 0.69 1.85", "H -6.64 1.69 0.44", "H -6.66 2.45 2.03"], "nearest_atoms_of_the_slab": ["H 0.00 0.00 0.00", "H -4.83 -2.45 0.35", "H -3.80 3.22 -0.04", "O 0.08 3.72 -0.37", "H -5.60 -5.17 -0.65", "O -5.27 -6.07 -0.76", "O -7.61 2.26 -1.75", "H 0.07 2.75 -0.36", "O 0.93 -1.72 -2.28", "O -1.54 -5.90 -0.41", "O 0.37 0.43 -0.80", "O -5.45 -2.63 -0.38", "O -9.12 0.71 -0.31", "O 3.94 -2.93 -0.73", "H 2.83 0.46 -0.11", "O -3.57 3.69 -0.87", "H -1.60 -6.86 -0.48", "O -2.78 -4.28 -2.16", "Si -8.92 1.31 -1.80", "Si 0.83 -3.27 -2.72", "O -0.20 -4.06 -1.76", "Si 0.12 -0.31 -2.23", "O -3.92 -0.89 -1.74", "Si -1.43 -5.12 -1.83", "O 2.30 -3.91 -2.53", "H 4.81 -2.65 -0.41", "Si -6.64 3.09 -2.74", "O -5.16 2.44 -2.64"]}}, "orbital_levels_from_the_vacuum_eV": {"about": "A thin slab's edges differ from a thick crystal's, and may be those of either face. An empty level within 1.2 eV of the vacuum is left out.", "r²SCAN+rVV10": {"clean_slab_over_the_whole_zone": {"highest_filled": -8.31, "lowest_empty": -1.59}, "free_adsorbate": {"highest_filled": -5.15, "lowest_empty": -2.13}, "with_the_adsorbate_on_the_mesh": {"highest_filled": -5.68, "lowest_empty": -2.73, "shares_of_those_on_the_adsorbate": [0.97, 0.99]}}, "HSE06": {"clean_slab_over_the_whole_zone": {"highest_filled": -9.17, "lowest_empty": -1.4}, "free_adsorbate": {"highest_filled": -5.87, "lowest_empty": -1.62}, "with_the_adsorbate_on_the_mesh": {"highest_filled": -6.38, "lowest_empty": -2.14, "shares_of_those_on_the_adsorbate": [0.96, 0.99]}}}, "runs_below": "They are those on the slab with its adsorbate, and any that ran out of memory. The references' had like inputs, and are left out with their warnings. The first steps were stopped after six on purpose, which the DFT code can call a failure.", "run_times": ["relaxations with a learned potential, and not DFT (141 atoms): 56 s on one shared H100.", "search for poses with the learned potential PET-MAD-S 1.6.0 and D3 (141 atoms): 2,612 s on 16 vCPUs (AMD EPYC).", "r²SCAN+rVV10 first steps from several poses in the DFT code, 3 runs (141 atoms): 185 to 692 s each on 8 vCPUs (AMD EPYC).", "r²SCAN+rVV10 relaxation, 4 runs (141 atoms): 152 to 594 s each on 8 vCPUs (AMD EPYC).", "run in the DFT code that needed more memory, 3 runs: 33 to 181 s each on 8 vCPUs (AMD EPYC).", "r²SCAN+rVV10 single point, 2 runs (141 atoms): 133 to 169 s each on 16 vCPUs (AMD EPYC).", "rev-vdW-DF2 and RPBE single points (141 atoms): 56 s on 8 vCPUs (AMD EPYC).", "HSE06 single point (141 atoms): 15 s on one H200.", "ωB97M-V single point (141 atoms): 35 s on one H200."]}